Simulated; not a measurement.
{"formula": "Cu2SiTe2Se", "space_group": "Cmc2_1", "property": "quasiparticle band gap", "method": {"name": "G₀W₀ from r²SCAN with the DFT code's correction for the incomplete basis, without phonons or spin–orbit coupling, but for the values that name the coupling", "program": "The DFT code, with the basis correction from", "known_error": "In our tests on 40 compounds of Cu, G₀W₀ from r²SCAN with the basis correction and the self-energy's diagonal alone missed 26 measured band gaps by 0.3 eV on average (by 14% in the median) and by 0.8 at worst, and was too wide in 6 and too narrow in 20. It lay from 0.19 eV below to 0.78 eV above the 14 measured optical gaps, which excitons can lower, and differed from them by 7% in the median. Spin–orbit coupling was included in those tests."}, "notes": ["For the gap with spin–orbit coupling, each band edge is moved as the coupling moves it in r²SCAN.", "Coordinates of k are in the reciprocal axes of the conventional cell."], "structure": {"cell": {"a": 12.328, "b": 7.022, "c": 6.695}, "sites": [["Cu", "8b", 0.1559, 0.1746, 0], ["Si", "4a", 0, 0.3454, 0.4967], ["Te", "8b", 0.1651, 0.1727, 0.3803], ["Se", "4a", 0, 0.34, 0.8654]], "relaxed_in": "r²SCAN", "starting_structure": "a calculated one from the Alexandria database"}, "values": {"band_gap_eV": 1.08, "gap_type": "indirect", "valence_top_at": "near k = (1, 0.25, 0)", "conduction_bottom_at": "near k = (0.02, 0.65, 0.24)", "least_direct_gap_eV": 1.21, "least_direct_gap_at": "Γ", "numerical_error_eV": 0.25, "quasiparticle_weight_at_valence_top": null, "quasiparticle_weight_at_conduction_bottom": 0.75, "gap_between_the_same_states_in_r²SCAN_eV": null, "gap_between_the_same_states_with_bare_exchange_eV": null, "band_gap_with_spin_orbit_eV": 1.0, "valence_top_with_spin_orbit_at": "Γ", "least_direct_gap_with_spin_orbit_eV": 1.1}, "ground_state": {"method": "r²SCAN", "program": "dft", "energy_above_hull_meV_per_atom": 65, "band_gap_eV": 0.49, "band_gap_with_spin_orbit_eV": 0.48, "magnetic_order": "none"}, "notes_on_the_results": {"notes": ["At their nearest, the two edges' k-points lie 0.24 Å⁻¹ apart.", "On 64 k-points, with the screening and the empty bands cut off at 100 eV, G₀W₀'s gap is an unconverged 0.81 eV at the final edges' k-points. Extrapolating the mesh, from 27 and 64 points, changes that by +0.03 eV. The DFT code's own correction for the incomplete basis, taken from two further runs on that finer mesh, one without it and one with it and with the program's own choice of bands and screening cutoff, changes it by +0.24 eV. An edge lies between the mesh's points, where the correction is interpolated. The numerical error is about ±0.25 eV, mostly from the basis. The basis's share of that error isn't measured for this crystal, but is taken as 40% of the correction, and at least 0.25 eV.", "The correction brings another state to the valence top, which lies between the mesh's points, so its weight Z and the gaps between the same states aren't given.", "The compact d levels of Cu converge very slowly with the basis in GW, so where they form a band edge, the gap rests on the DFT code's correction for that basis, and may be off by a few tenths of an eV.", "Spin–orbit coupling changes r²SCAN's gap by under 0.02 eV.", "As is usual, this G₀W₀ takes only the self-energy's diagonal, and linearises the quasiparticle equation. The weights Z are from the runs without the basis correction.", "The DFT code gives the quasiparticle levels and their correction for the basis, and our own scripts extrapolate them in k-points and interpolate them onto a denser mesh of k-points."]}, "run_times": {"this_property": ["G₀W₀@r²SCAN quasiparticle energies with their ground state (12 atoms, 12 k-points, 748 bands, 100 eV screening cutoff): 90 s on 4 vCPUs (Intel Xeon).", "G₀W₀@r²SCAN quasiparticle energies with their ground state (12 atoms, 3×3×3 k-mesh, 748 bands, 100 eV screening cutoff): 65 s on 16 vCPUs (Intel Xeon).", "G₀W₀@r²SCAN quasiparticle energies with their ground state (12 atoms, 64 k-points, 748 bands, 100 eV screening cutoff): 79 s on 60 vCPUs (Intel Xeon).", "r²SCAN single point with band energies, 3 runs (12 atoms, 96 k-points): from 22 s (bands at 3 k-points) to 52 s (bands at 9 k-points) on 4 vCPUs (Intel Xeon), summing to 1.8 min.", "G₀W₀@r²SCAN quasiparticle energies without the basis correction, with their ground state (12 atoms, 64 k-points, 748 bands, 100 eV screening cutoff): 12 min on 4 vCPUs (Intel Xeon).", "G₀W₀@r²SCAN quasiparticle energies with the basis correction, with their ground state (12 atoms, 64 k-points, 473 bands, 100 eV screening cutoff): 11 min on 4 vCPUs (Intel Xeon).", "r²SCAN+SOC single point with band energies (12 atoms, 72 k-points, with a search for the band edges over many further k-points): 79 s on 16 vCPUs (Intel Xeon).", "Together these used 3.7 vCPU-hours."]}}